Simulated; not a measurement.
{"formula": "PdAg2Au8", "space_group": "C2/m", "property": "Mössbauer parameters", "of": {"nucleus": "197Au"}, "method": {"name": "r²SCAN", "program": "dft", "known_error": "Those of linear gold(I) were 11 to 38% too small, and those of square-planar gold(III) up to 1.9 mm/s off, most of all where the measured one is near zero."}, "notes": ["Spin–orbit coupling is left out, which can move the gradients at and beside Au. In our tests it moved some heavy elements' by next to nothing, and Bi's in Bi₂Se₃ by over half.", "Where the asymmetry is near 1, the signs and Vzz's axis say little."], "caution": "Some of these results are doubtful; see the notes after them.", "values": {"sites": {"Au1": {"isomer_shift_mm_per_s": null, "quadrupole_splitting_mm_per_s": -0.35, "Vzz_1e21_V_per_m2": -2.96, "asymmetry": 0.92, "Vzz_axis": "at 18° to its shortest bond (to Pd)"}, "Au2": {"isomer_shift_mm_per_s": null, "quadrupole_splitting_mm_per_s": -0.27, "Vzz_1e21_V_per_m2": -2.47, "asymmetry": 0.41, "Vzz_axis": "along a"}, "Au3": {"isomer_shift_mm_per_s": null, "quadrupole_splitting_mm_per_s": 0.23, "Vzz_1e21_V_per_m2": 2.18, "asymmetry": 0.06, "Vzz_axis": "at 17° to its shortest bond (to Au)"}, "Au4": {"isomer_shift_mm_per_s": null, "quadrupole_splitting_mm_per_s": 0.18, "Vzz_1e21_V_per_m2": 1.49, "asymmetry": 0.89, "Vzz_axis": "at 18° to its shortest bond (to Au)"}}}, "structure": {"cell": {"a": 14.754, "b": 4.107, "c": 6.462, "beta": 104.92}, "sites": [["Pd", "2a", 0, 0, 0], ["Ag", "4i", 0.2731, 0, 0.3636], ["Au", "4i", 0.091, 0, 0.4501], ["Au", "4i", 0.1804, 0, 0.9078], ["Au", "4i", 0.3641, 0, 0.8201], ["Au", "4i", 0.4552, 0, 0.2709]], "relaxed_in": "r²SCAN", "starting_structure": "a calculated one from the Alexandria database"}, "ground_state": {"method": "r²SCAN", "program": "dft", "energy_above_hull_meV_per_atom": 3, "magnetic_order": "none"}, "notes_on_the_results": {"notes": ["The parameters are for atoms at rest. Velocities are for the γ ray of 77.3 keV. The splitting has the sign of eQVzz, for the ground level's tabulated quadrupole moment Q of +547 mb (Stone, IAEA, INDC(NDS)-0833, 2021). A site's number counts its element's sites in the structure's order.", "At Au1 the isomer shift comes out as −0.20 mm/s.", "At Au1, a coarser mesh of k-points changes the quadrupole splitting by 0.02 mm/s.", "At Au2 the isomer shift comes out as −0.20 mm/s.", "At Au2, a coarser mesh of k-points changes the quadrupole splitting by 0.02 mm/s.", "At Au3 the isomer shift comes out as −0.17 mm/s.", "At Au3, a coarser mesh of k-points changes the quadrupole splitting by 0.03 mm/s.", "At Au4 the isomer shift comes out as −0.37 mm/s.", "At Au4, a coarser mesh of k-points changes the quadrupole splitting by 0.03 mm/s.", "By Löwdin's projections in the DFT code, Au1's d orbitals hold 9.78 electrons, and dxy + dx²−y² − (dxz + dyz)/2 − dz² is 0.00, with z along the axis of Vzz; Au2's d orbitals hold 9.78 electrons, and dxy + dx²−y² − (dxz + dyz)/2 − dz² is 0.00, with z along the axis of Vzz; Au3's d orbitals hold 9.78 electrons, and dxy + dx²−y² − (dxz + dyz)/2 − dz² is −0.01, with z along the axis of Vzz. These counts move charge from anions to cations, so they compare only between sites with like neighbours, and to about 0.03 electron. A positive imbalance makes Vzz more positive, but uneven p orbitals, which aren't counted, often outweigh it.", "The isomer shift is against a source in Pt, from the density at the nucleus by a straight line that is fitted to the measured shifts of 12 sites. It misses those by nearly a fifth of their range, so the shift isn't given as a value."]}, "run_times": {"this_property": ["r²SCAN single point with electric field gradients (11 atoms, 1,080 k-points): 30 s on 16 vCPUs (Intel Xeon).", "r²SCAN single point with electric field gradients on a coarser k-mesh as a check (11 atoms, 450 k-points): 72 s on 4 vCPUs (Intel Xeon).", "r²SCAN single point (11 atoms, 450 k-points): 25 s on 16 vCPUs (AMD EPYC).", "Together these used 19 vCPU-minutes."]}}